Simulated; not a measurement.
{"material": "GaN with Y on 33.3% of the cation sites, as a (0001) film at 0% biaxial strain", "series": ["GaN with 16 X on cation sites, in a cell of 48 formula units, as a film at 0% strain: the element X changes", "GaN with n Y on cation sites, in a cell of 48 formula units, as a film at 0% strain: the number n changes", "GaN with 16 Y on cation sites, in a cell of 48 formula units, as a film: the strain changes"], "method": "Plane-wave PAW DFT in our DFT code, with static nuclei, in a neutral periodic cell of 48 formula units, Ga32Y16N48. Structures were searched with the learned potential PET-MAD, which also proposed the steps, and relaxed on r²SCAN+rVV10's forces at the k-point (¼, ¼, ¼). Values in r²SCAN, PBEsol and LDA are each relaxed again in that functional, on its own lattice, and HSE06's are single points on the r²SCAN+rVV10 structures. Energies, gaps and charges are taken on four k-points that include Γ, after a search for lower electronic states, which also tries spin in the main method, and in the others if the gap is narrow. A gap is between the last filled and the first empty level there, a defect's included. The smooth cutoff is centred at 570 eV, or 510 eV in HSE06. The film is a bulk cell with no surfaces, whose plane is held at this strain from the same composition's stress-free wurtzite phase (positive is tensile). Its height is free. The cations are in one fixed quasi-random arrangement. Coordinations are Hoppe's effective ones, with their weighted bond lengths. The layered structure is the wurtzite's own cell, relaxed with each column's mean buckling held at zero, so it needn't be a minimum. Two cells' levels are lined up by the mean electrostatic potential at their N atoms. There is no vibrational, surface or interface energy.", "known_errors": ["The checks against measurements give mean differences, for r²SCAN+rVV10 unless another method is named. Our marks were set beforehand. A value's is in brackets, and changes between compositions or stresses have to be within 50% of their size, with 80% going the right way.", "The lattice constant a, against AlScN and GaScN films: 0.8% off on 13 values (mark 1%); the changes are 31% off; 9 of 9 go the right way. This met our marks.", "The ratio c/a, against AlScN, AlBN, GaScN and ZnMgO films: 0.9% off on 20 values (mark 1.5%); the changes are 33% off; 12 of 12 go the right way. This met our marks.", "The HSE06 gap, against AlScN, AlBN, AlYN and ZnMgO films: 12% off on 13 values (mark 10%); the changes are 39% off; 7 of 8 go the right way. This missed our marks.", "The dopant's share past which rock salt is lower than wurtzite, against where it first appears in films: 33% off on 4 values (mark 25%). This missed our marks. It's 49% against 35 to 40% in AlScN, 37% against 58% in ZnMgO, and 19% against 30% in AlCrN.", "Other dopants weren't checked, nor the effects of vacancies or strain.", "VASP's r²SCAN+rVV10 differs by 1% on 7 energies (of 339 meV per formula unit on average).", "In undoped crystals, on 33 energies (of 350 meV per formula unit on average), the differences from the RPA are 3% for r²SCAN+rVV10, 5% for r²SCAN, 9% for PBEsol, 6% for LDA and 4% for HSE06.", "A doped cell's stress-free phases are searched twice, the second time harder. So a lower form may remain.", "Another quasi-random arrangement of the dopants changed 36 energies between phases by 5% on average, and 27 meV per formula unit at most."], "energy_over_the_wurtzite_phase_meV_per_formula_unit": {"layered hexagonal (held flat)": {"r²SCAN+rVV10": 328.2, "r²SCAN": 323.5, "PBEsol": 306.6, "LDA": 322.5, "HSE06": 326.8, "methods_agree_on_the_sign": "yes"}}, "lowest_of_these": {"r²SCAN+rVV10": "wurtzite", "r²SCAN": "wurtzite", "PBEsol": "wurtzite", "LDA": "wurtzite", "HSE06": "wurtzite"}, "changes": {"from": "GaN with Y on 33.3% of the cation sites, stress-free", "the layered hexagonal (held flat) phase's energy over the wurtzite phase's, in meV per formula unit": {"r²SCAN+rVV10": 77.6, "r²SCAN": 67.1, "PBEsol": 80.9, "LDA": 89.0, "HSE06": 74.0, "methods_agree_on_the_sign": "yes"}, "the wurtzite phase's gap, in eV": {"r²SCAN+rVV10": 0.0, "r²SCAN": 0.0, "PBEsol": 0.0, "LDA": 0.0, "HSE06": 0.0, "methods_agree_on_the_sign": "too close to tell"}, "the wurtzite phase's last filled and first empty levels, in eV": {"HSE06": [0.0, 0.0]}}, "phases": {"wurtzite": {"search": "PET-MAD relaxed 17 starts, of which 17 kept this phase, and r²SCAN+rVV10 refined 1.", "r²SCAN+rVV10": {"a_A": 3.398, "c_A": 5.298, "c_over_a": 1.559, "mean_u": 0.3899, "least_and_most_buckling_of_a_column_A": [0.31, 0.73], "volume_per_cation_site_A3": 26.48, "by_element": {"Ga": {"coordination": 3.9, "bond_A": 1.973, "bader_charge_e": 1.61}, "Y": {"coordination": 4.0, "bond_A": 2.232, "bader_charge_e": 1.98}, "N": {"coordination": 3.6, "bond_A": 2.021, "bader_charge_e": -1.74}}, "mean_stress_in_the_plane_GPa": 0.0}, "r²SCAN": {"a_A": 3.405, "c_A": 5.314}, "PBEsol": {"a_A": 3.397, "c_A": 5.293}, "LDA": {"a_A": 3.367, "c_A": 5.244}, "gap_eV": {"r²SCAN+rVV10": 2.26, "r²SCAN": 2.27, "PBEsol": 1.85, "LDA": 2.0, "HSE06": 3.06}}, "layered hexagonal (held flat)": {"r²SCAN+rVV10": {"a_A": 3.398, "c_A": 5.181, "c_over_a": 1.525, "mean_u": 0.5, "least_and_most_buckling_of_a_column_A": [0.0, 0.0], "volume_per_cation_site_A3": 25.9, "by_element": {"Ga": {"coordination": 3.2, "bond_A": 1.895, "bader_charge_e": 1.62}, "Y": {"coordination": 4.1, "bond_A": 2.208, "bader_charge_e": 1.98}, "N": {"coordination": 2.9, "bond_A": 1.941, "bader_charge_e": -1.74}}, "mean_stress_in_the_plane_GPa": -12.3}, "r²SCAN": {"a_A": 3.405, "c_A": 5.247}, "PBEsol": {"a_A": 3.397, "c_A": 5.147}, "LDA": {"a_A": 3.367, "c_A": 5.085}, "gap_eV": {"r²SCAN+rVV10": 1.84, "r²SCAN": 1.82, "PBEsol": 1.43, "LDA": 1.58, "HSE06": 2.67}, "last_filled_and_first_empty_levels'_shifts_from_the_wurtzite_phase_eV": {"HSE06": [0.48, 0.08]}}}, "r²SCAN+rVV10_structure_of_the_wurtzite_phase": {"cell_A": [[10.193, 0.0, 0.0], [0.0, 11.77, 0.0], [0.0, 0.0, 10.595]], "fractional_positions": {"Ga": "0.9995 0.0156 0.9969; 0.1687 0.2407 0.9994; 0.9977 0.1570 0.2495; 0.9922 0.0110 0.5040; 0.1459 0.2570 0.5019; 0.9922 0.1720 0.7513; 0.1628 0.4126 0.7526; 0.9898 0.6715 0.2622; 0.1534 0.9278 0.2618; 0.9870 0.4938 0.5140; 0.9926 0.6712 0.7436; 0.1574 0.9212 0.7505; 0.3332 0.1692 0.2666; 0.5100 0.4046 0.2633; 0.5164 0.2475 0.4988; 0.3385 0.4955 0.0118; 0.5019 0.7456 0.9965; 0.5197 0.9202 0.2610; 0.5170 0.7490 0.5072; 0.5079 0.9091 0.7442; 0.8311 0.2452 0.9952; 0.6743 0.1579 0.2628; 0.6796 0.9952 0.5047; 0.8324 0.2479 0.5066; 0.6762 0.1623 0.7440; 0.8293 0.4117 0.7488; 0.6535 0.4980 0.9970; 0.8421 0.9211 0.2604; 0.6819 0.5019 0.5081; 0.8287 0.7506 0.5102; 0.6743 0.6686 0.7474; 0.8426 0.9252 0.7443", "Y": "0.1557 0.4063 0.2323; 0.9914 0.4936 0.9718; 0.1452 0.7605 0.0120; 0.1530 0.7558 0.4883; 0.3343 0.9964 0.0127; 0.5040 0.2584 0.0103; 0.3435 0.9997 0.4780; 0.3255 0.1620 0.7323; 0.5099 0.4165 0.7371; 0.3444 0.6740 0.2362; 0.3308 0.4906 0.4828; 0.3329 0.6711 0.7563; 0.6718 0.0014 0.9960; 0.8289 0.4087 0.2504; 0.8229 0.7585 0.9855; 0.6759 0.6688 0.2512", "N": "0.9982 0.0016 0.1873; 0.1667 0.2201 0.1861; 0.9908 0.1691 0.4378; 0.1336 0.4123 0.4411; 0.0003 0.0112 0.6886; 0.1393 0.2593 0.6866; 0.9995 0.1767 0.9384; 0.1852 0.4041 0.9526; 0.9891 0.5234 0.1808; 0.1515 0.7624 0.2307; 0.9718 0.6517 0.4483; 0.1439 0.9382 0.4406; 0.9966 0.4989 0.7081; 0.1479 0.7600 0.7037; 0.9910 0.6690 0.9227; 0.1506 0.9351 0.9347; 0.3412 0.0003 0.2346; 0.5057 0.2396 0.2223; 0.3286 0.1944 0.4549; 0.5300 0.4091 0.4514; 0.3343 0.9748 0.6930; 0.5197 0.2347 0.6821; 0.3280 0.1697 0.9416; 0.4920 0.4323 0.9424; 0.3501 0.4821 0.2100; 0.5160 0.7756 0.1769; 0.3525 0.6785 0.4520; 0.5339 0.9044 0.4426; 0.3143 0.4918 0.6915; 0.5222 0.7514 0.6890; 0.3322 0.6613 0.9812; 0.5022 0.8967 0.9263; 0.6770 0.0012 0.2090; 0.8346 0.2279 0.1823; 0.6754 0.1596 0.4475; 0.8321 0.4101 0.4614; 0.6735 0.9983 0.6926; 0.8328 0.2492 0.6911; 0.6769 0.1739 0.9263; 0.8027 0.4036 0.9366; 0.6490 0.4896 0.1820; 0.8515 0.7674 0.1953; 0.6736 0.6635 0.4588; 0.8405 0.9158 0.4488; 0.6916 0.5125 0.6895; 0.8336 0.7582 0.6977; 0.6481 0.6539 0.9344; 0.8545 0.9349 0.9255"}}, "run_times": ["one phase's search with PET-MAD, and its r²SCAN+rVV10 relaxations in our DFT code (96 atoms): 201 s on 4 vCPUs (AMD EPYC).", "one phase's search with PET-MAD, and its r²SCAN+rVV10 relaxations in our DFT code (96 atoms): 144 s on 8 vCPUs (AMD EPYC).", "one phase's r²SCAN+rVV10 relaxations in our DFT code as a clamped film, with starts and steps from PET-MAD (96 atoms): 176 s on 8 vCPUs (AMD EPYC).", "one route's r²SCAN+rVV10 relaxations and elastic bands in our DFT code, with starts and steps from PET-MAD (96 atoms): 1,141 s on 8 vCPUs (AMD EPYC).", "r²SCAN+rVV10 single points in our DFT code, with a search for lower electronic states and Bader charges (96 atoms): 1,720 s on 8 vCPUs (Intel Xeon).", "the phases, bands and saddle relaxed again in r²SCAN, in our DFT code, with steps from PET-MAD (96 atoms): 1,341 s on 8 vCPUs (Intel Xeon).", "r²SCAN single points in our DFT code, with a search for lower electronic states (96 atoms): 211 s on 8 vCPUs (AMD EPYC).", "the phases, bands and saddle relaxed again in PBEsol, in our DFT code, with steps from PET-MAD (96 atoms): 887 s on 8 vCPUs (Intel Xeon).", "PBEsol single points in our DFT code, with a search for lower electronic states (96 atoms): 108 s on 8 vCPUs (Intel Xeon).", "the phases, bands and saddle relaxed again in LDA, in our DFT code, with steps from PET-MAD (96 atoms): 750 s on 8 vCPUs (Intel Xeon).", "LDA single points in our DFT code, with a search for lower electronic states (96 atoms): 100 s on 8 vCPUs (AMD EPYC 9755).", "HSE06 single points in our DFT code, with a search for lower electronic states (96 atoms): 1,699 s on 16 vCPUs (Intel Xeon)."]}